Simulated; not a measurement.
{"formula": "Ba2MgAu2", "space_group": "Ibam", "property": "electric field gradients and quadrupole couplings", "method": {"name": "r²SCAN", "program": "dft", "known_error": "These runs use's own PAW data, which differ from the ground state's."}, "notes": ["The gradients are for atoms at rest. Vzz is the tensor's principal value of largest size. A coupling is the size of eQVzz/h, for the isotope's tabulated quadrupole moment Q (Stone, IAEA, INDC(NDS)-0833, 2021).", "Spin–orbit coupling is left out, which can move the gradients at and beside Au. In our tests it moved some heavy elements' by next to nothing, and Bi's in Bi₂Se₃ by over half."], "caution": "Some of these results are doubtful; see the notes after them.", "values": {"sites": {"Ba": {"Vzz_1e21_V_per_m2": -1.35, "asymmetry": 0.91, "isotope": "137Ba", "quadrupole_coupling_size_MHz": 7.69, "highest_NQR_line_MHz": 4.34}, "Mg": {"Vzz_1e21_V_per_m2": 0.63, "asymmetry": 0.15, "isotope": "25Mg", "quadrupole_coupling_size_MHz": 3.05, "highest_NQR_line_MHz": 0.91}, "Au": {"Vzz_1e21_V_per_m2": 20.2, "asymmetry": 0.47, "Vzz_axis": "at 78° to its shortest bond (to Mg)", "isotope": "197Au", "quadrupole_coupling_size_MHz": 268, "highest_NQR_line_MHz": 139}}}, "structure": {"cell": {"a": 8.153, "b": 12.539, "c": 6.553}, "sites": [["Ba", "8j", 0.1518, 0.3512, 0], ["Mg", "4a", 0, 0, 0.25], ["Au", "8j", 0.2307, 0.099, 0]], "relaxed_in": "r²SCAN", "starting_structure": "a calculated one from the Alexandria database"}, "ground_state": {"method": "r²SCAN", "program": "dft", "energy_above_hull_meV_per_atom": 30, "magnetic_order": "none"}, "notes_on_the_results": {"notes": ["By Löwdin's projections in the DFT code, Au's d orbitals hold 9.75 electrons, and dxy + dx²−y² − (dxz + dyz)/2 − dz² is +0.02, with z along the axis of Vzz. These counts move charge from anions to cations, so they compare only between sites with like neighbours, and to about 0.03 electron. A positive imbalance makes Vzz more positive, but uneven p orbitals, which aren't counted, often outweigh it.", "The gradient at Au is less sure than the known error says. Those of linear gold(I) were 11 to 38% too small, and those of square-planar gold(III) up to 1.9 mm/s off, most of all where the measured one is near zero.", "At Ba and Mg, a coarser mesh of k-points may change the gradient by up to a quarter, or by 0.04 × 10²¹ V/m² where it is small.", "Where the asymmetry is near 1, Vzz's sign and axis say little."]}, "run_times": {"this_property": ["r²SCAN single point with electric field gradients (10 atoms, 1,280 k-points): 5.5 min on 4 vCPUs (Intel Xeon).", "r²SCAN single point with electric field gradients on a coarser k-mesh as a check (10 atoms, 576 k-points): 1.9 min on 4 vCPUs (Intel Xeon).", "r²SCAN single point (10 atoms, 256 k-points): 28 s on 4 vCPUs (AMD EPYC).", "Together these used 31 vCPU-minutes."]}}